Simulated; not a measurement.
{"fragment": "SiIOC(CH3)(CHC(CH3)(O))", "formula": "SiC5H7O2I", "face": "IrSi(011)", "about": "Part of a network of reactions for the thermal atomic layer deposition of IrSi on itself. The slab was cut from the crystal at rev-vdW-DF2's lattice (a = 5.556, b = 3.295, c = 6.265 Å), and is 7.4 Å thick, with its lowest 50% of atoms held and Si outermost. In rev-vdW-DF2 it had the lowest surface energy, by only 1 to 3%, of 38 endings of 9 low-index faces that aren't polar, each in its smallest cell, at chemical potentials midway between those of the film's equilibria with its two neighbouring solids. In rev-vdW-DF2's tests of this slab with Cl, CO and an adatom, a finer k-mesh than the energies' moved an energy of adsorption by up to 0.03 eV (1.6%), and more held layers by 0.07 eV (4.1%), where the percentages are of those energies' mean size.", "method": "Plane-wave PAW DFT. rev-vdW-DF2 made the structures and vibrations, from starts that learned potentials proposed, and r²SCAN+rVV10, optB88-vdW and RPBE are single points on those structures. optB88-vdW is close kin to rev-vdW-DF2, so their agreement shows little, and RPBE has no dispersion, so it binds large fragments too weakly. A star marks what is adsorbed. Each fragment is alone in its cell on a clean face, where a film that grows is crowded and rough. Energies are electronic, with no zero-point energy unless they say so. The slab is Ir48Si48, with its lowest 48 atoms held, in a cell of 1.57 nm² by 25 Å, with a dipole correction. Its k-mesh is 2×2 shifted for structures and 2×2 shifted for energies, which are extrapolated from a Gaussian smearing of 0.2 eV. Each energy had a search for lower electronic states. rev-vdW-DF2's also tested for a magnet, and the other methods have spin only where it found one. Free molecules and solids were relaxed in rev-vdW-DF2 too, in cells and meshes of their own, and each method has one cutoff for them and the slab. Atoms count as bonded within 1.22 times the sum of their covalent radii plus 0.1 Å, and hollows of different stacking aren't told apart. Wavenumbers are with the slab held still, so by the reduced mass the stretch of a bond to one of its atoms is too low, by up to about half where that atom is much the lighter.", "search": "The learned potential PET-MAD relaxed 112 starts, which were made by docking it at random sites. It then tried 96 changes to the lowest. Another learned potential relaxed 144 more starts. DFT relaxed 3 of the proposed structures.", "known_errors": ["Against 9 binding energies of H, O and small molecules on Ru, Rh and Ir, derived from measurements, the mean absolute error was 0.33 eV (29% of the mean size) in rev-vdW-DF2, 0.49 (43%) in r²SCAN+rVV10, 0.33 (29%) in optB88-vdW and 0.29 (25%) in RPBE. In rev-vdW-DF2, all of them were too strong. RPBE's error is mostly that of NH₃ and two alkanes, which it binds too weakly or not at all. In rev-vdW-DF2, 7 differences between them of over 0.2 eV (0.61 on average) were 25% off, and 100% had the right sign. So rev-vdW-DF2 missed our pass mark (0.2 eV and 25%, with differences under 50% off and 85% right in sign). Trends between faces are barely tested. No measured case had a halogen, a precursor or a large ligand, or was on Mo or a compound.", "A random 75 early fragments were searched again, about three times as hard and from another seed. In rev-vdW-DF2 that found a state over 0.1 eV lower (3% of a mean formation energy) in 6 of them, by at most 0.8 eV. The larger ones among them had had about 50 to 65 starts on PET-MAD, where later ones have 112."], "first_starts_that_became_something_else_on_PET-MAD": {"SiOC(CH3)(CHC(CH3)(O))* + I*": 11, "cyclo[C(CH3)CHC(CH3)OSiIO]*": 11, "cyclo[C(CH3)CHC(CH3)OSiO]* + I*": 5, "CH3CCHC(CH3)O* + SiIO*": 3, "others": 6}, "formation_energy_eV": {"reaction": "5 CH4(g) + 2 H2O(g) + SiH4(g) + HI(g) → SiIOC(CH3)(CHC(CH3)(O))* + 11 H2(g)", "rev-vdW-DF2": 0.73, "r²SCAN+rVV10": 0.91, "optB88-vdW": 0.65, "RPBE": 3.65, "range": "3.00 eV, 202% of their mean size (0.26 eV without RPBE)", "signs": "agree"}, "in_rev-vdW-DF2": {"bonded": "O to 1 Si; C to 1 Si; Si to 2 Ir; I to 1 Si", "bonds_to_the_slab_Å": {"O6–Si(s)": [1.69], "C9–Si(s)": [1.97], "Si15–Ir(s)": [2.32, 2.38], "I16–Si(s)": [2.97]}, "own_bonds_Å": {"C1–C5": 1.5, "C5–O6": 1.38, "C5–C7": 1.36, "C7–C9": 1.5, "C9–C10": 1.52, "C9–O14": 1.46, "O14–Si15": 1.65, "Si15–I16": 2.57}, "bader_charge_e": -0.62, "bader_charges_e": {"C1": 0.04, "C5": 0.49, "O6": -1.35, "C7": -0.04, "C9": -0.12, "C10": 0.03, "O14": -1.3, "Si15": 1.91, "I16": -0.37}, "work_function_eV": {"clean": 4.95, "with_it": 4.74}, "d_band_centre_of_the_bonded_atoms_when_clean_eV": -2.11, "largest_move_of_a_slab_atom_Å": 0.21, "poses_and_their_eV_above_it_on_the_structures_mesh": [["O to 1 Si; C to 1 Si; Si to 2 Ir; I to 1 Si", 0.0], ["O to 1 Si; C to 1 Si; Si to 2 Ir and 1 Si; I to 1 Si", 0.34]], "structure_Å": "C1 0.00 0.00 2.96; H2 -0.92 -0.36 3.42; H3 -0.26 0.70 2.14; H4 0.59 0.57 3.70; C5 0.83 -1.12 2.41; O6 2.00 -0.68 1.84; C7 0.47 -2.43 2.53; H8 -0.50 -2.59 3.00; C9 1.14 -3.71 2.12; C10 0.60 -4.89 2.90; H11 0.80 -4.76 3.98; H12 1.08 -5.82 2.57; H13 -0.48 -4.99 2.75; O14 2.59 -3.67 2.38; Si15 3.65 -3.41 1.15; I16 5.59 -2.50 2.58; Si(s) 2.11 -0.54 0.16; Si(s) 0.80 -3.88 0.19; Ir(s) 2.76 -2.71 -0.87; Ir(s) 4.75 -4.68 -0.53; Si(s) 6.78 -3.45 0.04"}, "run_times": ["a search for a fragment's poses with the learned potential PET-MAD (112 atoms): 970 s on 16 vCPUs (AMD EPYC).", "relaxations with a learned potential, and not DFT (112 atoms): 25 s on one shared H100.", "rev-vdW-DF2 relaxation of a slab, 4 runs (96 to 112 atoms): 55 to 454 s each on 16 vCPUs (AMD EPYC, Intel Xeon).", "rev-vdW-DF2 single point on a slab, with a search for lower electronic states, 3 runs (96 to 112 atoms): 29 to 283 s each on 16 vCPUs (AMD EPYC).", "r²SCAN+rVV10 single point on a slab, with a search for lower electronic states, 2 runs (96 to 112 atoms): 116 to 274 s each on 16 vCPUs (AMD EPYC, Intel Xeon).", "optB88-vdW single point on a slab, with a search for lower electronic states, 2 runs (96 to 112 atoms): 31 to 183 s each on 16 vCPUs (AMD EPYC, Intel Xeon).", "RPBE single point on a slab, with a search for lower electronic states, 2 runs (96 to 112 atoms): 21 to 119 s each on 16 vCPUs (AMD EPYC, Intel Xeon).", "rev-vdW-DF2 force constants of an adsorbate by finite differences in the DFT code, 3 runs (112 atoms): 712 to 1,133 s each on 16 vCPUs (AMD EPYC, Intel Xeon)."]}